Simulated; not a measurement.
{"formula": "NaAg2F4", "space_group": "I4_1/amd", "property": "orbital make-up of the electronic states", "method": {"name": "r²SCAN, with Löwdin's projections of the states", "program": "our DFT code", "known_error": "In our tests on 61 crystals, our DFT code and VASP agreed within 0.05 eV on a centre and 1 point on a share nine times in ten, but another choice of orbitals often changes a share by 10 to 60% of itself, and typically moves a centre by 0.1 eV, or by 0.3 for an early metal's d and 0.7 for a metal's p."}, "notes": ["Our DFT code projects the states on free atoms' orbitals, made orthogonal by Löwdin's method, and our own script averages over energy, so counts and shares are approximate.", "A shell's centre is the mean energy of the middle 80% of its filled states, over all its element's atoms, and its marks are the means around their 10% and 90% points. Its count includes its share of the bonds, so a formally empty shell has one too.", "What a shell has below the lowest energy that is counted, as in the 2s bands of N, O and F, is left out, so its count can be short.", "Energies are from the Fermi level, and states are counted down to −12 eV. A shell may have gaps between its marks, so its centre is a mean and needn't be a level. Weight in a distant band can pull a mark far out, and the centre too.", "Densities of states are of both spins, and are converged to about 5%, except beside narrow peaks and in dips. Those at the Fermi level are averaged over about 0.1 eV, so beside a steep edge they take in its tail.", "The rest of the states lies in shells that aren't named, such as most elements' outer s, or in no orbital, as between the atoms. Most metals' empty p shells aren't projected on, so their neighbours' counts and shares take in part of that weight.", "The remaining notes are on the crystal's structure and ground state.", "Without a U, r²SCAN can turn an insulating oxide or halide with moments into a metal.", "r²SCAN can give a metal moments that are too large, or that the real one lacks, and can choose the wrong order."], "caution": "The crystal's structure or ground state is in some doubt; see the notes after the results.", "values": {"filled_shells": {"Ag 4d": {"electrons_per_atom": 9.6, "centre_eV": -2.23, "lower_mark_eV": -4.6, "upper_mark_eV": -0.8}, "F 2p": {"electrons_per_atom": 5.7, "centre_eV": -3.68, "lower_mark_eV": -5.0, "upper_mark_eV": -1.3}}, "states_at_the_fermi_level_per_eV_per_atom": 0.21, "mean_states_per_eV_per_atom_in_ranges_from_the_fermi_level": {"−1.5 to 0 eV": 0.76, "−0.3 to 0 eV": 0.24, "0 to 0.3 eV": 0.22, "0 to 1.5 eV": 0.095}, "shares_at_the_fermi_level_percent": {"Ag 4d": 64, "F 2p": 34, "the rest": 2}, "states_at_the_fermi_level_per_eV_per_atom_of_its_element": {"Ag 4d": 0.47, "F 2p": 0.13}}, "structure": {"origin_choice": 2, "cell": {"a": 6.95, "c": 8.411}, "sites": [["Na", "4a", 0, 0.75, 0.125], ["Ag", "8d", 0, 0, 0.5], ["F", "16h", 0, 0.0595, 0.1964]], "relaxed_in": "r²SCAN", "starting_structure": "a calculated one from the Alexandria database"}, "ground_state": {"method": "r²SCAN", "program": "our DFT code", "energy_above_hull_meV_per_atom": 54, "magnetic_order": "ferromagnetic", "kind_of_order_is_decided_in_this_method": false}, "notes_on_the_results": {"notes": ["Within 1.5 eV of the Fermi level the density of states, per eV and atom and averaged over about 0.1 eV, is highest (1.62) at −1.05 eV. It stays above half of that from −1.28 to −0.78 eV. Within 1.5 eV of the Fermi level it is lowest (0.000) at +1.45 eV.", "The remaining notes are on the crystal's structure and ground state.", "Another structure of this formula, one built by analogy in space group P2_1/m, lies 38 meV per atom below the crystal.", "The magnetic order is undecided, since the lowest states are too close to rank with confidence."]}, "run_times": {"this_property": ["Our DFT code, r²SCAN single point with density of states (14 atoms, 7×7×7 k-mesh, 14×14×14 k-mesh for the density of states, spin-polarised): 79 s on 16 vCPUs (Intel Xeon)."]}}